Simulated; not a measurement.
{"formula": "CsRbNaSb", "space_group": "P-3m1", "property": "spin–orbit splittings at the band edges", "method": {"name": "r²SCAN with spin–orbit coupling", "program": "dft", "known_error": "In our tests on 11 semiconductors with no atom heavier than tellurium, r²SCAN's split-off energies were typically 5% under the measured ones (in Carrier and Wei, arXiv:cond-mat/0403409), while its gaps are usually too narrow, and its spin splittings have had only one test against measurement (Sakano et al., arXiv:1205.3005)."}, "notes": ["The bands, and so the gap, were made self-consistent with spin–orbit coupling, with no atom moved.", "The crystal has an inversion, which with time reversal keeps every level twofold, so no band's spins are split.", "The remaining notes are on the crystal's structure and ground state.", "Without spin–orbit coupling, a narrow gap in r²SCAN+rVV10 of a compound of Sb, Te, Hg or Tl can be too wide as well as too narrow.", "With spin–orbit coupling a gap in r²SCAN+rVV10 is usually too narrow, so it needn't be nearer the real one than the gap without."], "values": {"r²SCAN_gap_without_the_coupling_eV": 0.85, "r²SCAN_gap_with_the_coupling_eV": 0.69, "valence_top_at": "Γ", "conduction_bottom_at": "Γ", "valence_spin_splitting_meV": 0, "valence_spin_splitting_coefficient_α_eV_Å": 0, "conduction_spin_splitting_meV": 0, "conduction_spin_splitting_coefficient_α_eV_Å": 0}, "structure": {"cell": {"a": 5.722, "c": 11.974}, "sites": [["Cs", "2d", "1/3", "2/3", 0.0886], ["Rb", "2d", "1/3", "2/3", 0.4167], ["Na", "2c", 0, 0, 0.2646], ["Sb", "2d", "1/3", "2/3", 0.7398]], "relaxed_in": "r²SCAN+rVV10", "starting_structure": "a calculated one from the Open Quantum Materials Database"}, "ground_state": {"method": "r²SCAN+rVV10", "program": "dft", "energy_above_hull_meV_per_atom": 2, "magnetic_order": "none"}, "notes_on_the_results": {"notes": ["Without the coupling, neither edge is a threefold level that lies clear of the other bands, so no split-off energy is given."]}, "run_times": {"this_property": ["r²SCAN single point, 2 runs (8 atoms): 5 s (36 k-points) and 14 s (196 k-points) on 4 vCPUs (AMD EPYC).", "r²SCAN single point with band energies, 2 runs (8 atoms, 72 k-points): 9 s (bands at 3 k-points) and 14 s (bands at 68 k-points) on 4 vCPUs (AMD EPYC).", "r²SCAN+SOC single point with band energies (8 atoms, 75 k-points, with a search for the band edges over many further k-points): 10 s on 16 vCPUs (AMD EPYC).", "Together these used 5.5 vCPU-minutes."]}}